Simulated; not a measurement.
{"step": "TaI* → Ta* + I*", "covered_by": "Si*, 24 in the cell, or 15.7 a nm²", "face": "TaSi₂(10-12)", "about": "Part of a network of reactions for the thermal atomic layer deposition of TaSi2 on itself. The slab was cut from the crystal at rev-vdW-DF2's lattice (a = 4.800, c = 6.586 Å), and is 7.6 Å thick, with its lowest 52% of atoms held and Si outermost. In rev-vdW-DF2 it had the lowest surface energy of 24 endings of 6 low-index faces that aren't polar, each in its smallest cell, at chemical potentials midway between those of the film's equilibria with its two neighbouring solids. In rev-vdW-DF2's tests of this slab with Cl, CO and an adatom, a finer k-mesh than the energies' moved an energy of adsorption by up to 0.009 eV (0.6%), a wider cell (where the site was the same) by 0.01 eV (0.7%), and more held layers by 0.06 eV (3.8%), where the percentages are of those energies' mean size.", "method": "Plane-wave PAW DFT in our DFT code. rev-vdW-DF2 made the structures and vibrations, from starts that learned potentials proposed, and r²SCAN+rVV10, optB88-vdW and RPBE are single points on those structures. optB88-vdW is close kin to rev-vdW-DF2, so their agreement shows little. RPBE has no dispersion, so it binds large fragments too weakly, to the slab and to each other. A star marks what is adsorbed. Energies are electronic, with no zero-point energy unless they say so. PET-MAD ran with D3 dispersion. The slab is Ta27Si60, with its lowest 45 atoms held, in a cell of 1.53 nm² by 25 Å, with a dipole correction. Its k-mesh is 2×2 shifted for structures and 3×3 shifted for energies, which are extrapolated from a Gaussian smearing of 0.2 eV. Each energy had a search for lower electronic states. rev-vdW-DF2's also tested for a magnet, and the other methods have spin only where it found one. In a bond or a structure the slab's atoms are marked (s) and the layer's (l), and z is from the slab's highest atom under the layer alone. Atoms count as bonded within 1.22 times the sum of their covalent radii plus 0.1 Å, and hollows of different stacking aren't told apart. Wavenumbers are with the slab held still, so by the reduced mass the stretch of a bond to one of its atoms is too low, by up to about half where that atom is much the lighter. The layer is held still too, so the stretch of a heavy atom's bond to one of its light atoms can be several times too low. The layer serves as the surface. Its atoms stay near their places in the lowest arrangement found in which all touch the slab, and none of the slab's moves by over about 1.8 Å. Each energy is taken against that layer alone. Whatever the equation names is added to the whole layer. Whether such a layer would form, or last at a process's temperature, isn't tested here. Each reactant and product is at its lowest found, in a cell of its own with the whole layer.", "the_layer_alone_in_rev-vdW-DF2": {"copies_by_their_bonds": {"Si to 1 Si": 7, "Si to 1 Si and 1 Ta": 4, "Si to 2 Si and 1 Ta": 4, "Si to 3 Si and 1 Ta": 3, "no bond to the slab": 2, "Si to 1 Si and 2 Ta": 2, "Si to 3 Si and 2 Ta": 1, "Si to 2 Si and 2 Ta": 1}, "contacts_of_bonding_length_between_copies": {"Si–Si": 36}, "it_rebuilds_the_face": "It moves atoms of the slab by up to about 1.6 Å."}, "search": "The learned potential PET-MAD began 18 scans and 40 guesses with the bonds half made, and refined the lowest. DFT tried 1 of its lowest paths, and a lower one may exist. Moves between sites are taken to be faster than the step.", "known_errors": ["Against 15 barriers of small molecules on Ru, Rh, Ir and NiAl, derived from measurements (three are those of functionals that match molecular beams, one of them RPBE), the mean absolute error was 0.41 eV (46% of the mean size) in rev-vdW-DF2, 0.50 (55%) in r²SCAN+rVV10, 0.35 (39%) in optB88-vdW and 0.16 (18%) in RPBE. On average rev-vdW-DF2 put the 7 from the gas 0.56 eV (77%) too low, the 5 splittings on the surface 0.29 eV (31%) too low and the 3 recombinations 0.28 eV (22%) too high. In rev-vdW-DF2, 29 differences between them of over 0.2 eV (0.87 on average) were 58% off, and 86% had the right sign. So rev-vdW-DF2 missed our pass mark (0.2 eV and 25%, with differences under 50% off and 85% right in sign). RPBE met it. Trends between faces are barely tested. No measured case had a halogen, a precursor or a large ligand, or was on Mo or a silicide.", "In all 26 whole reactions that were checked against tabulated enthalpies (of metal halides, carbonyls and RuO₄), all four methods put the way from the gaseous precursor to the film too far uphill, by a mean 1.6 to 1.9 eV a molecule (47% to 57% of the mean size). Their spread doesn't show this error, and how it's shared among the steps is unknown.", "That check is of clean faces. Among spectators only two values were checked, water's binding among O on Ru and CO's barrier to burning among O on Rh (with 0.44 of a layer, against the measured 0.5), and the mean absolute error was 0.18 eV (20% of the mean size) in rev-vdW-DF2, 0.33 (37%) in r²SCAN+rVV10, 0.18 (21%) in optB88-vdW and 0.27 (30%) in RPBE. These are too few for a pass.", "A lower arrangement may exist. A fragment that is no step's reactant has seldom had such a start.", "Of 161 random states and tops on covered faces, a search twice as long from another seed found one lower by over 0.1 eV for 29 (18%), by 1.12 eV at most, and only a higher one for 25. It found one for 1 of the 2 that had none.", "In 14 random cases with no spin in the narrower cells, VASP's r²SCAN+rVV10 gave the saddles' heights over their two ends within 0.008 eV of this program's on average (1.0% of their mean size), and 0.04 eV at worst."], "outcome": "The top is a saddle that was converged on DFT's forces, with a negative curvature along its mode. DFT relaxations from its two sides gave the structures before and after it. Those could stop at 0.05 eV/Å, so either may be a shelf and no true minimum.", "top_above_the_reactants_eV": {"covered": {"r²SCAN+rVV10": 0.98, "optB88-vdW": 0.95, "RPBE": 0.83}, "clean": {"rev-vdW-DF2": 1.49, "r²SCAN+rVV10": 1.58, "optB88-vdW": 1.46, "RPBE": 1.83}}, "top_above_the_products_eV": {"covered": {"optB88-vdW": 0.37, "RPBE": 0.04}, "clean": {"rev-vdW-DF2": 0.51, "r²SCAN+rVV10": 0.49, "optB88-vdW": 0.44, "RPBE": 0.46}}, "reaction_energy_eV": {"covered": {"rev-vdW-DF2": 0.66, "r²SCAN+rVV10": 0.68, "optB88-vdW": 0.58, "RPBE": 0.79, "range": "0.21 eV, 31% of their mean size (0.10 eV without RPBE)", "signs": "agree"}, "clean": {"rev-vdW-DF2": 0.98, "r²SCAN+rVV10": 1.09, "optB88-vdW": 1.02, "RPBE": 1.36}}, "rise_of_the_top_from_the_clean_face_eV": {"r²SCAN+rVV10": -0.97, "optB88-vdW": -0.86, "RPBE": -1.16, "signs": "agree"}, "rates": {"about": "By transition-state theory, at kT/h over the highest in free energy of the top and the two sides, with no tunnelling, diffusion or count of equivalent paths. Where two fragments meet, a constant is per site, and is to be multiplied by both coverages. The adsorbate's atoms vibrate harmonically on a rigid slab, with imaginary modes and those under 50 cm⁻¹ raised to that, which understates the entropy of what is loosely bound. They leave out the layer's own vibrations and the entropy of its arrangements.", "°C": [200, 300, 400], "forward": {"rev-vdW-DF2_zero_point_change_to_the_top_eV": 0.0, "rev-vdW-DF2_prefactor_over_the_top_at_300_°C_per_s": "1.1e+12", "log10_rate_constant_per_s": {"rev-vdW-DF2": [1.8, 3.6, 4.9], "r²SCAN+rVV10": [1.6, 3.4, 4.7], "optB88-vdW": [1.9, 3.7, 4.9], "RPBE": [3.2, 4.8, 5.8], "range": [1.6, 1.4, 1.1], "range_without_RPBE": [0.3, 0.3, 0.2]}}, "backward": {"rev-vdW-DF2_zero_point_change_to_the_top_eV": 0.0, "rev-vdW-DF2_prefactor_over_the_top_at_300_°C_per_s": "1.6e+12", "log10_rate_constant_per_s": {"rev-vdW-DF2": [9.0, 9.6, 10.0], "r²SCAN+rVV10": [9.1, 9.6, 10.0], "optB88-vdW": [8.3, 9.0, 9.5], "RPBE": [11.8, 11.9, 11.9], "range": [3.5, 2.9, 2.4], "range_without_RPBE": [0.8, 0.6, 0.5]}}}, "in_rev-vdW-DF2": {"apart": {"TaI*": "Ta to 6 Si and 1 Ta", "Ta*": "Ta to 7 Si and 1 Ta", "I*": "I to 1 Si"}, "along_the_path": {"before": {"eV_against_the_top_on_the_structures_mesh": -0.35, "parting_Ta1–I2_Å": 2.9, "bonded": "Ta to 7 Si and 1 Ta; I to 1 Si"}, "top": {"eV_against_the_top_on_the_structures_mesh": 0.0, "parting_Ta1–I2_Å": 3.92, "bonded": "Ta to 7 Si and 1 Ta; I to 1 Si"}, "after": {"eV_against_the_top_on_the_structures_mesh": -0.2, "parting_Ta1–I2_Å": 4.67, "bonded": "Ta to 7 Si and 1 Ta; I to 1 Si"}}, "at_the_top": {"bonds_to_the_slab_Å": {"Ta1–Si(l)": [2.47, 2.54, 2.54, 2.56, 2.6], "Ta1–Si(s)": [2.58, 2.68], "Ta1–Ta(s)": [3.09], "I2–Si(l)": [2.52]}, "bader_charge_e": 0.37, "bader_charges_e": {"Ta1": 0.79, "I2": -0.42}, "work_function_eV": {"the_layer_alone": 4.69, "with_it": 4.71}, "wavenumbers_cm-1": "19i 23 128 139 152 189", "structure_Å": "Ta1 0.00 0.00 1.15; I2 0.14 -1.90 4.57; Ta(s) -0.70 -1.02 -1.69; Si(s) 0.28 1.47 -0.95; Si(s) 1.60 -1.39 -0.49; Si(l) -1.25 -2.22 0.81; Si(l) 0.99 -2.08 2.21; Si(l) -2.23 0.49 0.04; Si(l) 2.36 0.95 0.62; Si(l) -0.85 2.32 1.30"}}, "doubts": ["Some of these results are doubtful; see the notes after them."], "notes_on_the_results": {"doubts": ["TaI* moves distant atoms of the slab or the layer by up to 0.62 Å, so its energy may include a change of the face itself.", "Ta* moves an atom of the slab or the layer by 1.49 Å, so it doesn't simply lie on the face as that was cut.", "In rev-vdW-DF2 1 of 4 starts of Ta* didn't stay as they were. The lowest of those moved an atom of the surface by 1.8 Å, 0.09 eV above the given state.", "I* moves distant atoms of the slab or the layer by up to 0.74 Å, so its energy may include a change of the face itself.", "I* on the clean face moves an atom of the slab by 1.39 Å, so it doesn't simply lie on the face as that was cut.", "The top moves an atom of the slab or the layer by 1.19 Å, so it doesn't simply lie on the face as that was cut.", "The layer itself may not last. In rev-vdW-DF2 a structure of it in which a copy rose out of contact with the slab lay 0.34 eV lower, and was set aside.", "The clean face's top moves distant atoms of the slab by up to 0.74 Å, so its energy may include a change of the face itself."]}, "run_times": ["a search for a fragment's layers with the learned potential PET-MAD (120 atoms): 3,167 s on 16 vCPUs (AMD EPYC).", "anneals by molecular dynamics, and relaxations with a learned potential, and not DFT (111 atoms): 125 s on one shared H100.", "relaxations with a learned potential, and not DFT (111 atoms): 2 s on one shared H100.", "rev-vdW-DF2 relaxation of a slab in our DFT code, 5 runs (111 atoms): 98 to 173 s each on 16 vCPUs (AMD EPYC, Intel Xeon).", "rev-vdW-DF2 single point on a slab in our DFT code, with a search for lower electronic states, 4 runs (111 to 113 atoms): 102 to 619 s each on 16 vCPUs (AMD EPYC, Intel Xeon).", "a search for a fragment's poses with the learned potential PET-MAD (113 atoms): 235 s on 16 vCPUs (AMD EPYC).", "a search for a step's saddles with the learned potential PET-MAD (113 atoms): 2,145 s on 16 vCPUs (AMD EPYC).", "rev-vdW-DF2 search for a saddle and its ends in our DFT code, with the learned potential PET-MAD choosing the steps (113 atoms): 3,853 s on 16 vCPUs (Intel Xeon).", "r²SCAN+rVV10 single point on a slab in our DFT code, with a search for lower electronic states, 2 runs (111 to 113 atoms): 182 to 198 s each on 16 vCPUs (AMD EPYC).", "optB88-vdW single point on a slab in our DFT code, with a search for lower electronic states, 2 runs (111 to 113 atoms): 78 to 83 s each on 16 vCPUs (AMD EPYC, Intel Xeon).", "RPBE single point on a slab in our DFT code, with a search for lower electronic states, 2 runs (111 to 113 atoms): 73 to 93 s each on 16 vCPUs (AMD EPYC, Intel Xeon).", "rev-vdW-DF2 force constants of an adsorbate by finite differences in our DFT code (113 atoms): 282 s on 16 vCPUs (AMD EPYC)."]}